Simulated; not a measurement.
{"formula": "MnC6O2N6H8", "space_group": "C2/m", "property": "magnetic ground state among collinear orders", "method": {"name": "r²SCAN+rVV10", "program": "dft", "known_error": "On insulators without a U in our tests, it told rightly whether a magnet has a net moment or is an antiferromagnet in 124 of 135, missed measured ordered moments by 0.4 μB on average, and gave an order to 9 of 22 that really have none. Its competing phases and elements may have used one too. Put on one zero, their energies agreed within 0.13 meV per atom in nine of ten, but about one magnetic run in fifty ended in another state."}, "notes": ["The moments are spins alone, and a site's is that within a sphere whose radius is about 0.4 of its atom's shortest bond.", "Without a U, the gap in r²SCAN+rVV10 of a compound with moments on an open d shell can be several times too narrow."], "caution": "Some of these results are doubtful; see the notes after them.", "values": {"magnetic_order": "antiferromagnetic", "kind_of_order_is_decided_in_this_method": true, "net_moment_μB_per_formula_unit": 0.0, "site_moments_μB": {"Mn": [4.2, -4.2]}, "list_of_orders": [{"order": "the ground state's order (spins opposed in all of the Mn–Mn pairs at 6.43 Å and half at 7.09 Å)", "energy_meV_per_magnetic_atom": -1.5}, {"order": "spins opposed in none of the Mn–Mn pairs at 6.43 Å and half at 7.09 Å", "energy_meV_per_magnetic_atom": -1.5}, {"order": "spins opposed in all of the Mn–Mn pairs at 6.43 Å and none at 7.09 Å", "energy_meV_per_magnetic_atom": -0.3}, {"order": "spins opposed in none of the Mn–Mn pairs at 6.43 Å and all at 7.09 Å", "energy_meV_per_magnetic_atom": -0.2}, {"order": "parallel spins", "energy_meV_per_magnetic_atom": 0}]}, "structure": {"cell": {"a": 12.052, "b": 7.484, "c": 6.427, "beta": 119.76}, "sites": [["Mn", "2a", 0, 0, 0], ["C", "4i", 0.2367, 0, 0.8848], ["C", "8j", 0.0835, 0.3486, 0.3563], ["O", "4i", 0.1918, 0, 0.0532], ["N", "4i", 0.377, 0, 0.5324], ["N", "8j", 0.0536, 0.2063, 0.2729], ["H", "4i", 0.1532, 0, 0.706], ["H", "4i", 0.2632, 0, 0.2182], ["H", "8j", 0.2064, 0.3801, 0.0928]], "relaxed_in": "r²SCAN+rVV10", "starting_structure": "a measured one from the Crystallography Open Database"}, "ground_state": {"method": "r²SCAN+rVV10", "program": "dft", "energy_above_hull_meV_per_atom": 295}, "notes_on_the_results": {"notes": ["By their coarse meshes of k-points, the list's energies can be several meV off.", "Spins are opposed in all of the Mn–Mn pairs at 6.43 Å and in half at 7.09 Å. The spins form alternating (1 1 −1) layers, 4.9 Å apart. With its spins parallel, the net moment is 5.00 μB per formula unit, which counts the spin outside the spheres too.", "This is the lowest state found from six collinear starts. The list's distances and energies, per Mn, are from rougher runs with fewer k-points, on the structure relaxed from parallel spins. With the full k-points, and relaxed only where that promised a gain, this state lies 1.5 meV per Mn below parallel spins. Relaxing this order promised next to no gain, so its structure is the one to which the parallel start relaxed. The list leaves out further states, from 0.0 up."]}}